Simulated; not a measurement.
{"step": "Hf(NH2)Br3* → Hf(NH2)Br2* + Br*", "face": "HfN(100)", "about": "Part of a network of reactions for the thermal atomic layer deposition of HfN on itself. The slab was cut from the crystal at rev-vdW-DF2's lattice (a = 4.529 Å), and is 6.9 Å thick, with its lowest 50% of atoms held and Hf and N outermost. In rev-vdW-DF2 it had the lowest surface energy of 6 endings with the film's own formula, of 6 low-index faces that aren't polar, each in its smallest cell. In rev-vdW-DF2's tests of this slab with Cl, CO and an adatom, a finer k-mesh than the energies' moved an energy of adsorption by up to 0.02 eV (1.1%), a wider cell (where the site was the same) by 0.01 eV (0.6%), and more held layers by 0.07 eV (3.0%), where the percentages are of those energies' mean size. Its low work function can bring the program's warning of density in the vacuum, but 7.5 Å more vacuum moved the energies of NH₃, NH₂ and Br by at most 0.001 eV (0.1% of their binding). Vibrations are taken on a rigid slab, so by the reduced mass the stretch of a bond to one of its N, other than H's, can be a quarter or more too low.", "method": "Plane-wave PAW DFT in our DFT code. rev-vdW-DF2 made the structures and vibrations, from starts that learned potentials proposed, and r²SCAN+rVV10, optB88-vdW and RPBE are single points on those structures. optB88-vdW is close kin to rev-vdW-DF2, so their agreement shows little, and RPBE has no dispersion, so it binds large fragments too weakly. A star marks what is adsorbed. Each fragment is alone in its cell on a clean face, where a film that grows is crowded and rough. Energies are electronic, with no zero-point energy unless they say so. The slab is Hf40N40, with its lowest 40 atoms held, in a cell of 1.03 nm² by 22.5 Å, with a dipole correction. Its k-mesh is 2×2 shifted for structures and 3×3 for energies, which are extrapolated from a Gaussian smearing of 0.2 eV. Each energy had a search for lower electronic states. rev-vdW-DF2's also tested for a magnet, and the other methods have spin only where it found one. Wavenumbers are with the slab held still, so by the reduced mass the stretch of a bond to one of its atoms is too low, by up to about half where that atom is much the lighter. Reactants and products are each at their lowest found, and apart, from runs that aren't among those timed here. Atoms count as bonded within 1.22 times the sum of their covalent radii plus 0.1 Å, and hollows of different stacking aren't told apart.", "search": "The learned potential PET-MAD began 18 scans and 40 guesses with the bonds half made, and refined the lowest, which it also tried at 24 other places. Another learned potential climbed from 32 copies of the lowest tops. DFT tried 1 of the lowest paths, and a lower one may exist. Moves between sites and conformers are taken to be faster than the step. One calculator jumped between all these structures, which is the likely cause of any warning on its trajectory's energy.", "known_errors": ["Against 15 barriers of small molecules on Ru, Rh, Ir and NiAl, derived from measurements (three are those of functionals that match molecular beams, one of them RPBE), the mean absolute error was 0.41 eV (46% of the mean size) in rev-vdW-DF2, 0.50 (55%) in r²SCAN+rVV10, 0.35 (39%) in optB88-vdW and 0.16 (18%) in RPBE. On average rev-vdW-DF2 put the 7 from the gas 0.56 eV (77%) too low, the 5 splittings on the surface 0.29 eV (31%) too low and the 3 recombinations 0.28 eV (22%) too high. In rev-vdW-DF2, 29 differences between them of over 0.2 eV (0.87 on average) were 58% off, and 86% had the right sign. So rev-vdW-DF2 missed our pass mark (0.2 eV and 25%, with differences under 50% off and 85% right in sign). RPBE met it. Trends between faces are barely tested. No measured case had a halogen, a precursor or a large ligand, or was on Mo or a silicide.", "In all 26 whole reactions that were checked against tabulated enthalpies (of metal halides, carbonyls and RuO₄), all four methods put the way from the gaseous precursor to the film too far uphill, by a mean 1.6 to 1.9 eV a molecule (47% to 57% of the mean size). Their spread doesn't show this error, and how it's shared among the steps is unknown.", "A random 162 steps were searched again on PET-MAD alone, about three times as hard and from another seed. In rev-vdW-DF2 its top was over 0.1 eV lower (about 14% of a typical barrier) in 24, and that much higher in 11. Only 10 of the lower ones were converged saddles that lead to the products, and those were at most 0.5 eV lower.", "As a test of the program alone, VASP made r²SCAN+rVV10 single points on the same structures for 1099 steps of smaller fragments without spin. Its barriers differed from our DFT code's by a mean 0.004 eV (0.6% of their mean size), and by at most 0.03."], "outcome": "The top is a saddle that was converged on DFT's forces, with a negative curvature along its mode. DFT relaxations from its two sides gave the structures before and after it. Those could stop at 0.05 eV/Å, so either may be a shelf and no true minimum.", "top_above_the_reactants_eV": {"rev-vdW-DF2": 0.94, "r²SCAN+rVV10": 0.87, "optB88-vdW": 0.9, "RPBE": 0.86, "range": "0.08 eV, 9% of their mean size (0.07 eV without RPBE)"}, "reaction_energy_eV": {"rev-vdW-DF2": 0.75, "r²SCAN+rVV10": 0.59, "optB88-vdW": 0.68, "RPBE": 0.46, "range": "0.29 eV, 47% of their mean size (0.16 eV without RPBE)", "signs": "agree"}, "rates": {"about": "By transition-state theory, at kT/h over the highest in free energy of the top and the two sides, with no tunnelling, diffusion or count of equivalent paths. Where two fragments meet, a constant is per site, and is to be multiplied by both coverages. The adsorbate's atoms vibrate harmonically on a rigid slab, with imaginary modes and those under 50 cm⁻¹ raised to that, which understates the entropy of what is loosely bound.", "°C": [200, 300, 400], "forward": {"rev-vdW-DF2_zero_point_change_to_the_top_eV": -0.02, "rev-vdW-DF2_prefactor_over_the_top_at_300_°C_per_s": "6.7e+12", "log10_rate_constant_per_s": {"rev-vdW-DF2": [3.0, 4.7, 5.9], "r²SCAN+rVV10": [3.7, 5.4, 6.5], "optB88-vdW": [3.4, 5.1, 6.3], "RPBE": [3.8, 5.4, 6.5], "range": [0.8, 0.7, 0.6], "range_without_RPBE": [0.7, 0.7, 0.6]}}, "backward": {"rev-vdW-DF2_zero_point_change_to_the_top_eV": 0.0, "rev-vdW-DF2_prefactor_over_the_top_at_300_°C_per_s": "1.0e+12", "log10_rate_constant_per_s": {"rev-vdW-DF2": [9.9, 10.3, 10.5], "r²SCAN+rVV10": [9.1, 9.6, 9.9], "optB88-vdW": [9.6, 10.0, 10.3], "RPBE": [7.7, 8.5, 9.0], "range": [2.2, 1.8, 1.5], "range_without_RPBE": [0.8, 0.7, 0.6]}}}, "in_rev-vdW-DF2": {"apart": {"Hf(NH2)Br3*": "Hf to 4 Hf and 1 N; Br to 1 Hf (×3); N to 1 Hf", "Hf(NH2)Br2*": "Hf to 4 Hf and 1 N; Br to 1 Hf (×2); N to 1 Hf", "Br*": "Br to 1 Hf"}, "along_the_path": {"before": {"eV_against_the_top_on_the_structures_mesh": -0.91, "parting_Hf1–Br4_Å": 2.65, "bonded": "Hf to 4 Hf and 1 N; Br to 1 Hf (×3); N to 1 Hf"}, "top": {"eV_against_the_top_on_the_structures_mesh": 0.0, "parting_Hf1–Br4_Å": 3.8, "bonded": "Hf to 4 Hf and 1 N; Br to 1 Hf (×2); Br to 2 Hf; N to 1 Hf"}, "after": {"eV_against_the_top_on_the_structures_mesh": -0.16, "parting_Hf1–Br4_Å": 5.01, "bonded": "Hf to 4 Hf and 1 N; Br to 1 Hf (×3); N to 1 Hf"}}, "at_the_top": {"bonds_to_the_slab_Å": {"Hf1–N(s)": [2.08], "Hf1–Hf(s)": [3.1, 3.12, 3.14, 3.15], "Br2–Hf(s)": [2.83], "Br3–Hf(s)": [2.79], "Br4–Hf(s)": [2.86, 3.05], "N5–Hf(s)": [2.29]}, "own_bonds_Å": {"Hf1–Br2": 2.65, "Hf1–Br3": 2.68, "Hf1–N5": 2.17, "N5–H6": 1.03, "N5–H7": 1.03}, "bader_charge_e": -1.03, "bader_charges_e": {"Hf1": 1.64, "Br2": -0.68, "Br3": -0.66, "Br4": -0.7, "N5": -1.35, "H6": 0.37, "H7": 0.35}, "work_function_eV": {"clean": 2.87, "with_it": 3.59}, "d_band_centre_of_the_bonded_atoms_when_clean_eV": 1.44, "moment_of_the_cell_μB": 0.45, "largest_move_of_a_slab_atom_Å": 0.18, "wavenumbers_cm-1": "47i 40 49 58 68 74 100 107 125 154 158 167 191 329 481 526 660 684 1469 3318 3402", "structure_Å": "Hf1 0.00 0.00 2.09; Br2 2.19 -1.32 2.78; Br3 1.11 2.35 2.75; Br4 -2.74 -2.61 2.50; N5 -1.97 0.88 2.29; H6 -2.69 0.23 2.64; H7 -2.06 1.76 2.80; Hf(s) 1.06 2.08 -0.03; Hf(s) 2.08 -1.03 -0.03; Hf(s) -2.04 1.04 0.00; Hf(s) -1.06 -2.08 0.01; N(s) 0.02 0.01 0.00; Hf(s) -4.01 -3.02 -0.04"}}, "run_times": ["a search for a fragment's poses with the learned potential PET-MAD (87 atoms): 548 s on 16 vCPUs (Intel Xeon).", "a search for a step's saddles with the learned potential PET-MAD (87 atoms): 723 s on 16 vCPUs (Intel Xeon).", "rev-vdW-DF2 search for a saddle and its ends in our DFT code, with the learned potential PET-MAD choosing the steps (87 atoms): 913 s on 16 vCPUs (AMD EPYC).", "rev-vdW-DF2 relaxation of a slab in our DFT code (80 atoms): 41 s on 16 vCPUs (AMD EPYC).", "rev-vdW-DF2 single point on a slab in our DFT code, with a search for lower electronic states, 3 runs (80 to 87 atoms): 29 to 742 s each on 16 vCPUs (AMD EPYC).", "r²SCAN+rVV10 single point on a slab in our DFT code, with a search for lower electronic states, 2 runs (80 to 87 atoms): 399 to 1,597 s each on 16 vCPUs (Intel Xeon).", "optB88-vdW single point on a slab in our DFT code, with a search for lower electronic states, 2 runs (80 to 87 atoms): 164 to 602 s each on 16 vCPUs (AMD EPYC, Intel Xeon).", "RPBE single point on a slab in our DFT code, with a search for lower electronic states, 2 runs (80 to 87 atoms): 51 to 730 s each on 16 vCPUs (AMD EPYC, Intel Xeon).", "searches for saddles and their ends with a learned potential, and not DFT (87 atoms): 19 s on one shared H100.", "rev-vdW-DF2 force constants of an adsorbate by finite differences in our DFT code, 2 runs (87 atoms): 987 to 1,025 s each on 16 vCPUs (AMD EPYC, Intel Xeon)."]}